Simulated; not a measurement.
{"formula": "C13H9NO2", "space_group": "P2_1", "property": "refractive index and optical absorption", "method": {"name": "r²SCAN+rVV10 by independent particles, moved to HSE06's gap, without excitons, local fields, phonons or spin–orbit coupling", "program": "dft", "known_error": "In our tests on three crystals of molecules or rare-gas atoms the refractive index was 6 to 9% too high, partly because their relaxed cells are denser than the measured ones."}, "notes": ["Local fields, which are strong in a molecule or a molecular ion, would lower the index most along its bonds, and can halve the birefringence, though they hardly changed a carbonate's.", "The onsets rest on HSE06's gap, which is too narrow in such crystals, and leave out excitons, which lower a real edge and so take back much of that error, or reverse it. In our two tests, that gap lay 0.3 and 0.4 eV above the measured edge of absorption.", "Coordinates of k are in the reciprocal axes of the conventional cell.", "The remaining notes are on the crystal's structure and ground state.", "In a crystal of molecules, the gap in r²SCAN+rVV10 was typically 35 to 45% narrower than by G₀W₀ in our tests."], "structure": {"cell": {"a": 5.839, "b": 3.732, "c": 21.518, "beta": 91.01}, "sites": [["C", "2a", 0.0071, 0, 0.0965], ["C", "2a", 0.0391, 0.0977, 0.1581], ["C", "2a", 0.063, 0.3705, 0.4009], ["C", "2a", 0.1296, 0.301, 0.2885], ["C", "2a", 0.1789, 0.0581, 0.0536], ["C", "2a", 0.1922, 0.5147, 0.4495], ["C", "2a", 0.245, 0.258, 0.1781], ["C", "2a", 0.2786, 0.3644, 0.2428], ["C", "2a", 0.3833, 0.2158, 0.0731], ["C", "2a", 0.3903, 0.5789, 0.362], ["C", "2a", 0.3976, 0.6464, 0.4254], ["C", "2a", 0.417, 0.3155, 0.1347], ["C", "2a", 0.4574, 0.1628, 0.6869], ["H", "2a", 0.0307, 0.6618, 0.7179], ["H", "2a", 0.0968, 0.5478, 0.8093], ["H", "2a", 0.1023, 0.7417, 0.601], ["H", "2a", 0.1531, 0.3758, 0.918], ["H", "2a", 0.1401, 0.5219, 0.4973], ["H", "2a", 0.152, 0.9787, 0.0056], ["H", "2a", 0.4241, 0.9414, 0.8506], ["H", "2a", 0.4653, 0.2795, 0.5497], ["H", "2a", 0.518, 0.2622, 0.0399], ["O", "2a", 0.2805, 0.3327, 0.6817], ["O", "2a", 0.4819, 0.5411, 0.2545], ["N", "2a", 0.1844, 0.4089, 0.3481]], "relaxed_in": "r²SCAN+rVV10", "starting_structure": "a measured one from the Crystallography Open Database"}, "values": {"refractive_index_at_long_wavelengths": 1.93, "electronic_permittivity": 3.71, "refractive_index_at_589_nm": 2.04, "refractive_index_at_589_nm_by_polarisation": {"along b": 1.68, "at 13° from a": 1.95, "at 12° from c": 2.42}, "birefringence_at_long_wavelengths": 0.584, "birefringence_at_589_nm": 0.74, "abbe_number": 9.8, "onset_of_direct_absorption_at_1_per_μm_eV": 3.6, "onset_above_band_gap_eV": 0.0, "onset_of_direct_absorption_at_10_per_μm_eV": 3.6, "direct_absorption_at_589_nm_per_μm": 0, "efficiency_of_an_ideal_solar_cell_0.5_μm_thick_by_direct_absorption_percent": 0.9}, "ground_state": {"method": "r²SCAN+rVV10", "program": "dft", "energy_above_hull_meV_per_atom": 237, "magnetic_order": "none"}, "notes_on_the_results": {"notes": ["Every transition is moved up by 0.66 eV, which makes the least direct gap 3.60 eV, as in HSE06. That is also its band gap.", "The transition across r²SCAN+rVV10's least direct gap, at the zone-boundary point k = (0.5, 0, −0.5), is allowed: its Kane energy 2|p|²/m is 1.85 eV, as a mean over polarisations. Several states lie at each end, and the Kane energy is summed over those at one end.", "The polarisations' onsets lie close together: their spread, from where one reaches 1 per μm to where all do, is 0.05 eV.", "Up to 11 eV, the mean ε₂, smoothed by 0.1 eV, has 6 peaks, of which the lowest in energy and the most prominent are 8.6 at 3.8 eV, 3.9 at 4.9 eV, 4.3 at 6.0 eV and 3.1 at 6.6 eV."]}, "run_times": {"this_property": ["HSE06 single point with band energies (50 atoms, 24 k-points, bands at 4 k-points): 47 s on 16 vCPUs (Intel Xeon).", "r²SCAN+rVV10 single point with independent-particle optics (50 atoms, 36 k-points, 18-point k-mesh for the optics, 195 bands, k·p interpolation between the k-points): 45 s on 16 vCPUs (Intel Xeon).", "r²SCAN+rVV10 single point with independent-particle optics (50 atoms, 36 k-points, 1 k-point for the optics, 69 empty bands): 36 s on 16 vCPUs (Intel Xeon).", "Together these used 34 vCPU-minutes."]}}